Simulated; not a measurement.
{"subject": "Diffusion of one Nb adatom on Os(0001)", "series": ["Adatoms on Os(0001), in which the adatom changes", "Nb adatoms on metals' close-packed faces, in which the substrate's metal changes"], "substrate": "The cell has Os₆₄ and one adatom, in 10.92 × 10.92 Å at 60°, and is 22.0 Å high. It was cut from the hcp crystal (a = 2.731 Å in r²SCAN+rVV10, and r²SCAN+rVV10's c/a of 1.578), with close-packed rows along x, and its lowest 32 atoms are held. The clean slab was relaxed in each semilocal method, also from one random shake, which found nothing lower by over 0.02 eV. No other reconstruction was tried, whatever the real face does.", "method": {"r²SCAN+rVV10": "Plane-wave PAW in the DFT code, with a cutoff of 570 eV (the middle of a smooth one), 3 × 3 k-points centred on Γ, Gaussian smearing of 0.15 eV extrapolated to zero, and a dipole correction. Sites and saddles were run without spin, unless a test of each found a lower magnetic state. Each site and saddle is converged to 0.03 eV/Å on DFT's own forces, and each saddle's DFT curvature along its path is negative or nearly zero, unless a doubt says otherwise. Forces had an SCF tolerance of 1e-6 eV an atom, which is looser than the default. Each energy had the default, and the program's search for lower electronic states.", "PBEsol": "Converged in the same way at its own lattice constant (-0.1%), with a cutoff of 420 eV. Its points began at r²SCAN+rVV10's, and it had no search of its own for other sites or paths.", "RPBE": "Converged in the same way at its own lattice constant (+1.2%), with a cutoff of 420 eV. Its points began at r²SCAN+rVV10's, and it had no search of its own for other sites or paths.", "search": "The learned potential PET-MAD-S v1.6.0 and then PET-OMAD-S v1.0.0, corrected to this case's 12 r²SCAN+rVV10 points, proposed the structures. From 6 unlike places it found 2 sites and traced 2 paths between sites, and 1 exchange with one surface atom, of which DFT followed the lowest if it came within about 0.6 eV of the hops. Every energy here is DFT's, but which sites a saddle joins, and the stability of each point in other directions, rest on that corrected potential. An exchange that DFT didn't follow can still end far below the adatom's lowest site.", "left_out": "The energies have no zero-point or thermal part, and no spin–orbit coupling. The cell is neutral, and the surface has no defects but those named."}, "known_errors": ["Against 87 measured barriers on flat faces, mostly of metals, r²SCAN+rVV10's median error is 26% (0.08 eV), more often too high than too low, which misses our mark of 20%. Between cases that share an adatom or a substrate and differ by over 0.1 eV, it has the right order in 169 of 186 pairs, with a mean error of 47% of the mean difference. The measurements have errors too, and those of different laboratories sometimes differ severalfold. On the 67 that all three have, the median errors are 25% in r²SCAN+rVV10, 26% in PBEsol and 19% in RPBE.", "Against 26 measured adsorption energies of metal atoms, nearly all on metals, r²SCAN+rVV10's median error is 26% (0.53 eV; always guessing the measured median gives 15%), and it binds too strongly in 21. That misses our mark of 10%.", "A harder search from other starts, begun on another potential, was made for 24 random cases of this sort. It changed none of 31 barriers by over 0.03 eV, and 2 more had a value in only one of the searches. Rearranged structures are only met by chance, and it met one over 0.1 eV below the usual search's lowest in 1 of those cases. In one its lowest site was 1.6 eV (20%) higher.", "In 15 random cases on flat metals, two more layers with a finer k-mesh and more vacuum changed barriers by a mean of 0.01 eV (2% of their mean size) and at most 0.03 eV, and adsorption energies by a mean of 0.04 eV (1% or less of their mean size) and at most 0.14 eV. In 1 case the larger cell gave no barrier. In one more the two cells' lowest sites were unlike structures, 2.8 eV apart.", "In 11 random cases on flat metals, a wider cell changed barriers by a mean of 0.01 eV (3% of their mean size) and at most 0.07 eV, and adsorption energies by a mean of 0.04 eV (1% of their mean size) and at most 0.11 eV. In one more the two cells' lowest sites were unlike structures, 1.1 eV apart."], "meanings": "An adsorption energy is from the clean slab and the free atom, and is negative where the atom binds. A barrier for hopping is the highest saddle on the lowest route that was found from the adatom's lowest site to a copy of it, less that site's energy. A structure counts as rearranged, and not as a site, if an atom of the slab has left its place, or if the adatom lies over 2 Å below where it would touch the slab from above (by covalent radii).", "energies_eV": {"barrier for hopping, in the easiest direction": {"r²SCAN+rVV10": 0.535, "PBEsol": 0.531, "RPBE": 0.5}, "adsorption energy": {"r²SCAN+rVV10": -7.047, "PBEsol": -7.771, "RPBE": -6.574}}, "agreement_between_methods": ["The barrier for hopping spans 0.035 eV among these 3 methods, or 7% of their mean size.", "The adsorption energy spans 1.197 eV among these 3 methods, or 17% of their mean size.", "They agree on the sign of each energy that more than one of them gives."], "rates_per_second": {"about": "At 25, 100, 250 and 400 °C, for crossing one copy of that saddle from the site that its barrier counts from, by transition-state theory with no tunnelling or recrossing. Every method takes r²SCAN+rVV10's prefactors, which treat the adatom alone, on a held slab, as a quantum harmonic oscillator. The prefactors haven't been checked against measurements, and an error of 0.1 eV in a barrier changes a rate 49-fold at 25 °C and 5.6-fold at 400 °C.", "hopping, in the easiest direction": {"prefactor": "2.9e12, 2.9e12, 2.9e12, 2.9e12 (from vibrations of 3.5, 3.5 and 7.9 THz at the site, and 4.3 and 7.8 THz across the saddle)", "r²SCAN+rVV10": "2.6e3, 1.7e5, 2.0e7, 2.8e8", "PBEsol": "3.1e3, 1.9e5, 2.2e7, 3.0e8", "RPBE": "1.0e4, 5.1e5, 4.4e7, 5.2e8", "fastest_over_slowest": "3.9, 3, 2.2, 1.8"}}, "routes_in_r²SCAN+rVV10": {"barrier for hopping, in the easiest direction": "Routes of this height span the whole plane. On the corrected potential one of them has 2 moves, of 1.6 and 1.6 Å, and advances by (-1.4, 2.4) Å."}, "sites_and_saddles_in_r²SCAN+rVV10": {"lowest site": {"place": "an hcp hollow (above an atom of the second layer)", "nearest_neighbours_A": "3 Os at 2.46", "height_over_the_clean_slab's_outermost_atom_A": 1.88, "most_displaced_atom_of_the_slab": "Os, by 0.12 Å", "adatom's_Bader_charge_e": 0.96, "adatom's_Hirshfeld_moment_muB": 0.0, "change_in_the_work_function_eV": -1.07, "atoms_around_the_adatom_A": "Nb 0.00 0.00 0.00; Os 0.00 1.67 -1.81; Os -1.45 -0.84 -1.81; Os 1.45 -0.84 -1.81; Os -2.75 1.59 -1.87; Os 0.00 -3.17 -1.87; Os 2.75 1.59 -1.87; Os 0.00 0.00 -3.98"}, "saddle of the hop": {"energy_over_the_lowest_site_eV": 0.535, "place": "0.2 Å from a bridge", "nearest_neighbours_A": "2 Os at 2.39, 1 Os at 2.78", "height_over_the_clean_slab's_outermost_atom_A": 1.91, "most_displaced_atom_of_the_slab": "Os, by 0.12 Å", "adatom's_Bader_charge_e": 0.96, "adatom's_Hirshfeld_moment_muB": 0.0, "change_in_the_work_function_eV": -1.08, "adatom's_rough_share_of_the_motion_along_the_path": 0.95, "atoms_around_the_adatom_A": "Nb 0.00 0.00 0.00; Os -0.56 -1.39 -1.86; Os 0.92 1.18 -1.86; Os -1.83 1.06 -1.81; Os 2.27 -1.31 -1.85; Os -0.49 3.45 -1.90; Os -3.23 -1.30 -1.90; Os 0.88 -0.51 -4.00"}, "other site 1": {"energy_over_the_lowest_site_eV": 0.437, "place": "an fcc hollow (above no atom of the second layer)", "nearest_neighbours_A": "3 Os at 2.47", "height_over_the_clean_slab's_outermost_atom_A": 1.92, "most_displaced_atom_of_the_slab": "Os, by 0.09 Å", "adatom's_Bader_charge_e": 0.97, "adatom's_Hirshfeld_moment_muB": 0.0, "change_in_the_work_function_eV": -1.07, "atoms_around_the_adatom_A": "Nb 0.00 0.00 0.00; Os 1.41 0.82 -1.85; Os -1.42 0.81 -1.85; Os 0.00 -1.63 -1.85; Os 0.00 3.18 -1.90; Os 2.75 -1.59 -1.90; Os -2.75 -1.59 -1.90"}}, "clean_surface": {"work_function_eV": {"r²SCAN+rVV10": 5.48, "PBEsol": 5.47, "RPBE": 5.2}, "top_layer's_d_band_centre_from_the_Fermi_level_eV": {"r²SCAN+rVV10": {"Os": -1.7}}}, "free_atom": {"moment_muB": {"r²SCAN+rVV10": 5.0, "PBEsol": 5.0, "RPBE": 5.0}, "has_fractional_occupations_in": ["PBEsol"]}, "run_times": ["r²SCAN+rVV10 relaxation of a bulk metal in the DFT code (2 atoms): 18 s on 8 vCPUs (AMD EPYC).", "r²SCAN+rVV10 relaxation of a clean slab (64 atoms): 483 s on 16 vCPUs (AMD EPYC).", "search for sites and paths on the learned potential PET-MAD-S v1.6.0 (65 atoms): 152 s on 8 vCPUs (Intel Xeon).", "r²SCAN+rVV10 single points that steer the search in the DFT code, 2 runs (65 atoms): 18 to 24 s each on one H100.", "search for sites and paths on the learned potential PET-OMAD-S v1.0.0, corrected to the DFT points so far, 3 runs (65 atoms): 60 to 138 s each on 8 vCPUs (AMD EPYC).", "r²SCAN+rVV10 points that settle a minimum, and its search for lower states, in the DFT code, 2 runs (65 atoms): 47 to 48 s each on one H100.", "r²SCAN+rVV10 points that settle a saddle, and its search for lower states, in the DFT code (65 atoms): 54 s on one H100.", "r²SCAN+rVV10 single point of a clean slab, with the search for lower states, in the DFT code (64 atoms): 1,715 s on 16 vCPUs (Intel Xeon).", "r²SCAN+rVV10 states of a free atom in the DFT code (1 atoms): 95 s on 8 vCPUs (AMD EPYC).", "r²SCAN+rVV10 single points for the adatom's vibrations in the DFT code, 2 runs (65 atoms): 30 to 48 s each on one H100.", "PBEsol relaxation of a bulk metal in the DFT code (2 atoms): 9 s on 8 vCPUs (AMD EPYC).", "PBEsol relaxation of a clean slab, 2 runs (64 atoms): 23 to 319 s each on 16 vCPUs (AMD EPYC).", "PBEsol single point of a clean slab, with the search for lower states, in the DFT code (64 atoms): 318 s on 16 vCPUs (AMD EPYC).", "PBEsol states of a free atom in the DFT code (1 atoms): 28 s on 8 vCPUs (AMD EPYC).", "PBEsol points that settle a minimum, and its search for lower states, in the DFT code (65 atoms): 26 s on one H100.", "PBEsol points that settle a saddle, and its search for lower states, in the DFT code (65 atoms): 34 s on one H100.", "RPBE relaxation of a bulk metal in the DFT code (2 atoms): 9 s on 8 vCPUs (AMD EPYC).", "RPBE relaxation of a clean slab, 2 runs (64 atoms): 32 to 323 s each on 16 vCPUs (AMD EPYC).", "RPBE single point of a clean slab, with the search for lower states, in the DFT code (64 atoms): 361 s on 16 vCPUs (AMD EPYC).", "RPBE states of a free atom in the DFT code (1 atoms): 17 s on 8 vCPUs (AMD EPYC).", "RPBE points that settle a minimum, and its search for lower states, in the DFT code (65 atoms): 25 s on one H100.", "RPBE points that settle a saddle, and its search for lower states, in the DFT code (65 atoms): 31 s on one H100."]}